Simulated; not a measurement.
{"formula": "GaS", "space_group": "P-6m2", "property": "Pockels effect", "method": {"name": "r²SCAN perturbation theory for χ⁽²⁾, the Raman tensors and the Born charges, and r²SCAN+rVV10 finite displacements for the vibrations at Γ, in a clamped cell at 0 K and at low optical frequency", "program": "The DFT code, with our own scripts for combining those by Veithen, Gonze and Ghosez's formula", "known_error": "In our tests on ten bulk crystals with gaps over 1.5 eV in r²SCAN, a main entry was typically 16% from the measured one and 0.6 to 1.3 times it, but three or four times off against films of AlN and GaN, and other entries were rougher."}, "notes": ["r is in Voigt's notation, with x along a and z along c. Symmetry gives the entries that aren't listed, and all change sign in the inverted crystal.", "Each largest value is over all polarisations of the light and directions of the field. The field's sense, which isn't given, is the one that makes r positive, and its parts' signs follow that.", "A field E changes the refractive index n by −n³rE/2.", "The remaining notes are on the crystal's structure and ground state.", "The gap in r²SCAN+rVV10 is typically 20 to 30% too narrow, by our tests."], "structure": {"cell": {"a": 3.58, "c": 15.522}, "sites": [["Ga", "2g", 0, 0, 0.0785], ["Ga", "2h", "1/3", "2/3", 0.4215], ["S", "2g", 0, 0, 0.3525], ["S", "2i", "2/3", "1/3", 0.1475]], "relaxed_in": "r²SCAN+rVV10", "starting_structure": "a calculated one from the Alexandria database"}, "values": {"largest_r_pm_per_V": 1.88, "largest_n3r_pm_per_V": 30.5, "largest_n3r_over_the_permittivity_along_the_field_pm_per_V": 3.23, "of_the_largest_r": {"light_polarised": "along a", "field": "at θ = 90° from z and φ = 90° from x", "electrons_part_pm_per_V": 1.9, "ions_part_pm_per_V": -0.02, "clamped_permittivity_along_the_field": 9.46, "vibrations_that_give_most": [{"frequency_cm-1": 23, "part_pm_per_V": 0.04, "kinetic_energy": "69% on Ga and 31% on S"}, {"frequency_cm-1": 298, "part_pm_per_V": -0.03, "kinetic_energy": "69% on S and 31% on Ga"}, {"frequency_cm-1": 295, "part_pm_per_V": -0.03, "kinetic_energy": "69% on S and 31% on Ga"}]}, "r_pm_per_V": {"r22": 1.88}, "electrons_parts_pm_per_V": {"r22": 1.9}, "ions_parts_pm_per_V": {"r22": -0.02}, "refractive_indices_for_light_polarised": {"across c": 2.531, "along c": 2.214}}, "measured": ["Measured on GaS (beta, hexagonal layered, P63/mmc): refractive index 2.79 (single crystal, at 570 nm, in the basal plane, 300 K, optical transmission and reflection).", "Measured on GaS (P63/mmc): refractive index 2.715 (at 633 nm)."], "ground_state": {"method": "r²SCAN+rVV10", "program": "dft", "energy_above_hull_meV_per_atom": 0, "magnetic_order": "none"}, "notes_on_the_results": {"notes": ["The electrons' response keeps r²SCAN's own gap, which is about 2.0 eV on its k-mesh, though a mesh can miss the band edges. The cell is clamped, as above its acoustic resonances, so the part that a piezoelectric strain adds is left out.", "The product n³r is largest for about the same light and field as r.", "The ratio of n³r to the clamped permittivity along the field is largest for about the same light and field as r."]}, "run_times": {"this_property": ["r²SCAN DFPT Raman tensors and χ⁽²⁾ with their ground state (8 atoms, 98 k-points, 507-point k-mesh for the density and further k-points of its own for the field's response): 2.2 min on 16 vCPUs (Intel Xeon).", "r²SCAN+rVV10 finite-difference Γ-point phonons with their ground state (8 atoms, 128 k-points): 19 s on 16 vCPUs (AMD EPYC).", "r²SCAN DFPT permittivity and Born charges with their ground state (8 atoms, 128 k-points, further k-points of its own for the field's response): 19 s on 16 vCPUs (AMD EPYC).", "Together these used 46 vCPU-minutes."]}}